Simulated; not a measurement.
{"series": "Interstitial C at the 90° Shockley partial (double period) in diamond-cubic elements", "what_changes": "the host", "about": "These values are gathered from the members' own records, and the series may have further members that aren't given here. A pair of members is compared in the methods that have both. The methods disagree on it if two put it in opposite orders, each by more than any stated margin, and it's otherwise too close to tell if one is within that margin. Signs are counted likewise. A percentage is null where the mean size is within the margin. Agreement between methods doesn't show that they're right.", "quantities": [{"quantity": "the binding energy at the best place found, with the Fermi level at mid-gap unless a note says otherwise, in eV (positive for attraction)", "methods_and_checks": ["Plane-wave PAW DFT, on periodic arrays of dislocations 1 to 4 nm apart. r²SCAN relaxed the structures, and the other methods are single points. This kind of calculation missed its small check against measurements. In Si, r²SCAN binds neutral O 44% and neutral B 90% more strongly than measured, and neutral Au 53% more weakly, though measurements average over sites. A weaker check of sites, mostly against images of nitride alloys, passed with 9 of 10: in eight cases in GaN, AlN and diamond (four from one experiment) r²SCAN puts the solute on the observed side of the core, as its size alone would, and in GaN it picks the dislocation that gathers more Al, but not the one that gathers more Mg. Binding energies in other hosts, and the charge levels, are unchecked."], "members": [{"member": "diamond", "note": "Its record lists doubts.", "r²SCAN": 7.32, "HSE06": 7.3, "dielectric-dependent r²SCAN hybrid": 7.43}, {"member": "Si", "r²SCAN": 1.86, "HSE06": 1.87, "dielectric-dependent r²SCAN hybrid": 1.9}, {"member": "Ge", "note": "Its charge is −1 at the core and 0 in the perfect crystal. Its record lists doubts.", "r²SCAN": 2.18, "HSE06": 2.18, "dielectric-dependent r²SCAN hybrid": 2.22}], "agreement": {"margin": 0.03, "all methods": {"on_each_member's_sign": {"agree": 3, "disagree": 0}, "on_each_pair's_order": {"agree": 3, "disagree": 0}}, "HSE06 against r²SCAN": {"on_each_member's_sign": {"agree": 3, "disagree": 0}, "on_each_pair's_order": {"agree": 3, "disagree": 0}, "mean_difference": -0.00333, "mean_absolute_difference_as_percent_of_the_mean_size": 0.3, "mean_absolute_difference_in_changes_between_members_as_percent_of_their_mean_size": 0.5}, "dielectric-dependent r²SCAN hybrid against r²SCAN": {"on_each_member's_sign": {"agree": 3, "disagree": 0}, "on_each_pair's_order": {"agree": 3, "disagree": 0}, "mean_difference": 0.0633, "mean_absolute_difference_as_percent_of_the_mean_size": 1.7, "mean_absolute_difference_in_changes_between_members_as_percent_of_their_mean_size": 1.3}}}]}